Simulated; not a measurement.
{"material": "amorphous SiO₂/largely crystalline HfO₂ with an oxide layer of 50% Ti and 50% U", "family": "dipole layers between amorphous silica and largely crystalline hafnia", "design": {"dopant": "U", "codopant": "Ti", "share": 50}, "added_cations_1e14_per_cm2": {"Ti": 3.63, "U": 3.63}, "method": "Learned potentials made this structure. NEP89 quenched the two films, and PET-MAD relaxed them, and then, with every mass set to 25 u, melted the middle of the stack at 5000 K, held it at 3200 K for 4.5 ps, cooled it to 1400 K in 9 ps and then to 100 K, and relaxed it. r²SCAN at 500 eV (PAW, Γ point, dipole correction) then relaxed it for up to 12 steps, towards 0.12 eV/Å. Atoms tagged 0 stayed where the potentials put them, and those tagged 2 moved as one body. The undoped stacks' and crystalline oxides' values were calculated beforehand in the DFT code, with the same PAW files. A threshold shift is the vacuum step of a blank, which is the same stack with a layer of HfO₂, less this stack's.", "check_against_measurements": "This method missed its check: for six elements, differences between mean shifts were 0.32 V off, where 0.25 was allowed and predicting no change gives 0.44. That supports a large change's direction, and not its size. The other quantities are unchecked. Measured with Ti alone, in other stacks: about +0.25 V for 1 nm of its oxide (Maeng et al., Applied Physics Letters 96, 082905, 2010). No measured shift was compared for U.", "limits": "There is no silicon channel, gate metal or fixed charge, and the layer was put at the interface by hand. The potentials have no explicit long-range electrostatics. PET-MAD's energies favour large dipoles more than r²SCAN's do, so it probably exaggerates differences between layers. The slab's free faces can set its gap. The melt's height is fixed by an assumed volume for each oxide, which the added thickness mostly repeats.", "note": "This is one small glass. Its step scatters from glass to glass by 0.6 to 1.2 V, depending on the layer, so only the mean of many is a prediction. A state's shares are as the DFT code divides it among the atoms, and another division would give other shares.", "zero_of_the_shifts": "The blank only adds HfO₂ to HfO₂, which should shift nothing, yet its vacuum step lies 0.26 ± 0.05 V from that of the stack with no layer, for an unknown cause. So the zero of these shifts is unsure by about that much, and those from the blank were mostly more negative than the measured ones. This layer's mean shift is negative from the blank and positive from the stack with no layer, so the calculation doesn't show which way it moves a threshold.", "threshold_shift_of_all_cells_V": {"mean": -0.193, "standard_error": 0.068, "cells": 116, "mean_from_the_stack_with_no_layer": 0.072}, "r2SCAN": {"vacuum_step_hafnia_less_silica_eV": -1.688, "slab_gap_eV": 1.856, "highest_filled_state_shares": {"O": 0.82, "Si": 0.01, "Hf": 0.02, "U": 0.15, "Ti": 0.0}, "lowest_empty_state_shares": {"O": 0.15, "Si": 0.0, "Hf": 0.01, "U": 0.83, "Ti": 0.01}, "threshold_shift_V": 0.891, "largest_force_left_eV_per_angstrom": 0.101, "dopants": {"Ti": {"effective_coordination_number": 4.35, "oxygen_bond_angstrom": 1.85, "share_of_its_oxygens_on_Si": 0.12, "share_of_its_oxygens_on_Hf": 0.59}, "U": {"effective_coordination_number": 4.56, "oxygen_bond_angstrom": 2.001, "share_of_its_oxygens_on_Si": 0.35, "share_of_its_oxygens_on_Hf": 0.43}}, "Si_O_Si_bridges": 41, "oxygens_on_one_Si": 14, "O_O_bonds": 0}, "structure_from_the_learned_potentials": {"cell_angstrom": [10.5, 10.5, 30.0], "elements": "O Si O O Si O O O Si O O O Si Si O O Si O O Si Si Si O O O O O O O Si Si O O Si O Si Si O Si O O O O O O O Si O O Si O Si O Si O Si O O O Si O O O Si O O Si Si O O O O O O Hf O O Hf O Hf O Hf O O Hf O O O O O O Hf O O Hf Hf O O Hf O Hf O O O O O O Hf Hf Hf O Hf O Hf Hf O Hf O O O O Hf O O O Hf Hf O O Hf O O O Hf O O Hf O O O Hf O O O O U O O O O U O O U U O O O O Ti O Ti O O O Ti O O O O Ti O", "tags": "1110100111100111100000000110110111001101000010001111101001101001000010112221222212112121221121211111221121111122211211221122122112221211122212211111111111111111111111111111", "positions_angstrom": [[9.826, 5.842, 12.835], [0.815, 8.863, 11.003], [5.909, 6.073, 9.281], [5.727, 4.44, 7.437], [3.498, 8.914, 16.478], [9.86, 3.636, 6.037], [4.069, 10.345, 7.775], [7.481, 7.873, 10.472], [1.815, 3.543, 13.15], [6.943, 3.863, 9.813], [4.032, 7.915, 17.621], [3.89, 1.062, 5.433], [5.192, 7.603, 6.221], [5.912, 0.966, 11.143], [1.86, 5.089, 12.629], [1.571, 8.18, 9.716], [1.606, 6.58, 9.386], [2.062, 2.992, 5.786], [9.553, 6.292, 6.195], [6.739, 4.906, 8.594], [4.602, 10.347, 6.23], [10.162, 10.208, 6.663], [0.714, 2.523, 7.973], [4.682, 3.587, 5.349], [3.867, 2.398, 7.692], [0.298, 3.771, 16.897], [2.182, 2.385, 12.079], [0.279, 1.008, 5.865], [8.85, 2.19, 9.211], [8.552, 8.647, 9.533], [3.622, 2.554, 6.072], [1.646, 10.161, 11.531], [2.696, 0.513, 14.137], [6.007, 8.336, 11.01], [6.201, 0.14, 6.398], [4.479, 6.776, 9.065], [0.703, 6.118, 12.071], [0.5, 1.575, 10.41], [4.22, 1.172, 8.717], [3.035, 1.137, 9.84], [7.399, 4.626, 5.461], [4.439, 8.884, 5.523], [8.222, 4.952, 7.908], [5.248, 6.187, 5.426], [5.556, 1.313, 9.575], [1.017, 6.368, 7.902], [5.783, 4.693, 5.844], [9.318, 7.638, 8.53], [4.423, 5.677, 14.175], [1.229, 5.016, 17.288], [1.921, 8.737, 16.241], [1.937, 1.187, 11.014], [0.959, 7.733, 12.184], [8.778, 4.847, 6.361], [6.22, 9.902, 11.244], [7.301, 9.563, 6.9], [8.658, 9.953, 6.122], [0.185, 6.314, 17.387], [5.286, 0.533, 19.086], [10.303, 7.266, 7.286], [7.274, 1.792, 11.397], [10.142, 0.188, 8.217], [4.367, 7.405, 7.591], [8.05, 2.872, 10.449], [7.586, 9.566, 8.503], [0.325, 8.695, 6.632], [10.347, 1.604, 8.984], [0.586, 2.57, 6.358], [3.129, 5.998, 9.439], [6.732, 8.081, 6.498], [9.752, 9.194, 10.545], [4.734, 8.069, 10.036], [8.813, 9.416, 22.637], [5.313, 6.693, 22.836], [1.814, 8.167, 24.222], [8.357, 7.453, 20.116], [3.555, 1.772, 24.646], [0.06, 0.331, 23.116], [5.306, 4.164, 22.639], [0.06, 5.58, 23.123], [3.821, 2.789, 20.134], [5.316, 8.166, 24.226], [3.532, 5.294, 20.934], [8.536, 2.582, 15.288], [7.061, 0.329, 23.123], [8.73, 5.27, 15.597], [7.059, 1.769, 24.651], [7.18, 0.344, 16.933], [0.063, 9.462, 24.589], [1.811, 6.693, 22.834], [5.796, 7.833, 19.651], [8.78, 3.828, 20.474], [1.81, 1.443, 22.83], [0.152, 8.034, 21.017], [8.807, 2.916, 24.227], [1.894, 9.213, 20.525], [3.479, 0.126, 21.018], [3.667, 8.168, 20.786], [7.17, 1.319, 18.725], [1.66, 4.993, 18.9], [1.808, 2.915, 24.223], [7.066, 9.463, 24.599], [6.859, 7.306, 14.821], [10.077, 8.65, 18.614], [3.563, 7.023, 24.646], [3.812, 2.766, 17.177], [6.937, 2.767, 20.288], [5.326, 4.047, 20.552], [0.118, 1.244, 19.095], [3.889, 6.846, 19.3], [0.06, 1.768, 24.647], [3.561, 5.58, 23.121], [8.812, 6.693, 22.835], [3.444, 1.291, 18.439], [1.945, 3.716, 20.432], [8.81, 1.446, 22.833], [0.172, 9.326, 16.824], [5.379, 5.382, 19.047], [3.565, 9.465, 24.597], [0.064, 7.02, 24.65], [4.78, 1.233, 12.258], [8.935, 9.323, 20.565], [5.318, 9.414, 22.641], [5.311, 1.442, 22.837], [7.104, 5.273, 20.99], [8.814, 8.167, 24.223], [7.06, 5.578, 23.124], [3.858, 0.009, 16.707], [4.246, 8.619, 15.008], [3.56, 0.329, 23.12], [7.051, 4.211, 24.6], [1.817, 9.414, 22.636], [1.888, 7.513, 19.271], [5.307, 2.917, 24.225], [7.073, 10.273, 21.018], [10.437, 5.333, 20.933], [5.2, 9.581, 20.557], [8.802, 4.166, 22.642], [7.065, 7.019, 24.651], [1.808, 4.164, 22.64], [8.81, 3.797, 17.017], [0.053, 4.211, 24.596], [3.556, 4.214, 24.597], [0.072, 2.812, 20.702], [8.651, 5.086, 18.842], [8.89, 4.077, 13.53], [0.148, 0.066, 20.908], [1.759, 2.372, 18.905], [10.471, 0.71, 17.146], [2.842, 3.331, 14.397], [10.439, 6.757, 19.408], [2.536, 5.335, 16.458], [7.158, 4.495, 13.366], [4.461, 0.468, 14.268], [4.212, 4.163, 15.674], [6.286, 0.133, 14.416], [6.956, 2.803, 17.289], [5.582, 5.031, 16.477], [9.066, 3.563, 11.48], [5.223, 7.248, 14.115], [5.412, 2.329, 15.045], [7.014, 1.626, 15.748], [8.727, 0.191, 19.17], [0.686, 5.807, 10.463], [5.568, 7.675, 12.412], [7.033, 6.476, 19.222], [7.506, 7.041, 17.567], [9.031, 2.588, 18.736], [9.364, 8.432, 15.67], [0.262, 3.372, 13.702], [8.231, 7.059, 15.909], [1.908, 10.354, 18.849]]}, "structure_after_r2SCAN": {"cell_angstrom": [10.5, 10.5, 30.0], "elements": "O Si O O Si O O O Si O O O Si Si O O Si O O Si Si Si O O O O O O O Si Si O O Si O Si Si O Si O O O O O O O Si O O Si O Si O Si O Si O O O Si O O O Si O O Si Si O O O O O O Hf O O Hf O Hf O Hf O O Hf O O O O O O Hf O O Hf Hf O O Hf O Hf O O O O O O Hf Hf Hf O Hf O Hf Hf O Hf O O O O Hf O O O Hf Hf O O Hf O O O Hf O O Hf O O O Hf O O O O U O O O O U O O U U O O O O Ti O Ti O O O Ti O O O O Ti O", "tags": "1110100111100111100000000110110111001101000010001111101001101001000010112221222212112121221121211111221121111122211211221122122112221211122212211111111111111111111111111111", "positions_angstrom": [[9.922, 5.761, 12.926], [0.808, 8.833, 11.019], [5.914, 6.082, 9.269], [5.727, 4.44, 7.437], [3.805, 8.788, 16.574], [9.86, 3.636, 6.037], [4.069, 10.345, 7.775], [7.487, 7.848, 10.462], [1.936, 3.503, 13.143], [6.944, 3.876, 9.826], [4.342, 7.794, 17.724], [3.89, 1.062, 5.433], [5.192, 7.603, 6.221], [5.955, 0.961, 11.12], [1.943, 5.054, 12.621], [1.566, 8.155, 9.735], [1.606, 6.56, 9.389], [2.062, 2.992, 5.786], [9.553, 6.292, 6.195], [6.739, 4.906, 8.594], [4.602, 10.347, 6.23], [10.162, 10.208, 6.663], [0.714, 2.523, 7.973], [4.682, 3.587, 5.349], [3.867, 2.398, 7.692], [0.597, 3.653, 16.941], [2.248, 2.336, 12.07], [0.279, 1.008, 5.865], [8.867, 2.22, 9.209], [8.552, 8.643, 9.53], [3.622, 2.554, 6.072], [1.639, 10.132, 11.545], [2.992, 0.351, 14.152], [6.026, 8.325, 11.011], [6.201, 0.14, 6.398], [4.479, 6.776, 9.065], [0.764, 6.075, 12.089], [0.511, 1.556, 10.411], [4.22, 1.172, 8.717], [3.041, 1.094, 9.841], [7.399, 4.626, 5.461], [4.439, 8.884, 5.523], [8.222, 4.952, 7.908], [5.248, 6.187, 5.426], [5.558, 1.325, 9.574], [1.017, 6.368, 7.902], [5.783, 4.693, 5.844], [9.318, 7.638, 8.53], [4.622, 5.594, 14.18], [1.537, 4.882, 17.347], [2.232, 8.584, 16.32], [1.946, 1.148, 11.012], [0.96, 7.698, 12.201], [8.778, 4.847, 6.361], [6.255, 9.895, 11.214], [7.301, 9.563, 6.9], [8.658, 9.953, 6.122], [0.506, 6.192, 17.473], [5.62, 0.387, 19.162], [10.303, 7.266, 7.286], [7.324, 1.774, 11.365], [10.142, 0.188, 8.217], [4.367, 7.405, 7.591], [8.063, 2.891, 10.444], [7.586, 9.566, 8.503], [0.325, 8.695, 6.632], [10.347, 1.604, 8.984], [0.586, 2.57, 6.358], [3.131, 5.988, 9.431], [6.732, 8.081, 6.498], [9.75, 9.175, 10.56], [4.731, 8.046, 10.073], [9.172, 9.21, 22.721], [5.673, 6.487, 22.92], [2.173, 7.962, 24.306], [8.708, 7.305, 20.151], [3.914, 1.566, 24.73], [0.419, 0.125, 23.2], [5.666, 3.958, 22.723], [0.419, 5.374, 23.207], [4.159, 2.629, 20.193], [5.675, 7.961, 24.31], [3.88, 5.118, 21.01], [8.775, 2.454, 15.333], [7.42, 0.123, 23.207], [8.984, 5.114, 15.658], [7.418, 1.563, 24.735], [7.479, 0.2, 16.977], [0.423, 9.257, 24.673], [2.17, 6.487, 22.918], [6.146, 7.653, 19.735], [9.12, 3.639, 20.542], [2.169, 1.238, 22.914], [0.49, 7.83, 21.132], [9.167, 2.71, 24.311], [2.26, 9.052, 20.615], [3.839, -0.057, 21.116], [4.033, 8.002, 20.863], [7.499, 1.155, 18.775], [1.991, 4.832, 18.948], [2.167, 2.709, 24.307], [7.426, 9.257, 24.683], [7.144, 7.102, 14.762], [10.466, 8.531, 18.732], [3.922, 6.817, 24.73], [4.054, 2.68, 17.232], [7.28, 2.599, 20.351], [5.665, 3.867, 20.631], [0.463, 1.056, 19.163], [4.25, 6.679, 19.383], [0.419, 1.562, 24.731], [3.92, 5.374, 23.205], [9.172, 6.488, 22.919], [3.776, 1.177, 18.488], [2.258, 3.557, 20.502], [9.169, 1.24, 22.918], [0.464, 9.13, 16.88], [5.729, 5.201, 19.114], [3.925, 9.259, 24.681], [0.424, 6.815, 24.734], [4.882, 1.213, 12.297], [9.27, 9.165, 20.647], [5.678, 9.208, 22.725], [5.67, 1.236, 22.921], [7.456, 5.096, 21.063], [9.174, 7.961, 24.308], [7.42, 5.373, 23.208], [4.152, -0.117, 16.782], [4.561, 8.5, 15.109], [3.92, 0.124, 23.204], [7.41, 4.005, 24.684], [2.176, 9.208, 22.72], [2.246, 7.334, 19.4], [5.667, 2.711, 24.309], [7.423, 10.082, 21.103], [10.843, 5.117, 21.006], [5.555, 9.418, 20.631], [9.161, 3.96, 22.726], [7.424, 6.813, 24.735], [2.167, 3.958, 22.724], [9.11, 3.639, 17.079], [0.412, 4.005, 24.68], [3.916, 4.008, 24.681], [0.397, 2.609, 20.785], [8.985, 4.922, 18.913], [9.015, 3.978, 13.571], [0.498, -0.134, 20.986], [2.076, 2.227, 18.979], [10.814, 0.506, 17.222], [2.988, 3.283, 14.359], [10.79, 6.6, 19.518], [2.828, 5.231, 16.501], [7.234, 4.2, 13.523], [4.753, 0.305, 14.264], [4.417, 4.025, 15.65], [6.593, 0.038, 14.404], [7.255, 2.658, 17.373], [5.812, 4.848, 16.453], [9.061, 3.598, 11.498], [5.462, 7.136, 14.148], [5.59, 2.137, 15.162], [7.258, 1.496, 15.809], [9.057, 0.04, 19.256], [0.702, 5.78, 10.481], [5.642, 7.711, 12.455], [7.368, 6.288, 19.294], [7.741, 6.839, 17.609], [9.376, 2.428, 18.784], [9.605, 8.254, 15.763], [0.4, 3.299, 13.712], [8.453, 6.895, 15.947], [2.281, 10.211, 18.958]]}, "run_times": ["melt and quench of 2 cells with the learned potential PET-MAD, 64 runs (172 atoms): 2,239 to 7,518 s each on 4 vCPUs (AMD EPYC, Intel Xeon).", "r²SCAN relaxation, 127 runs (172 atoms): 419 to 7,161 s each on 16 vCPUs (AMD EPYC, Intel Xeon).", "HSE06 single point, 3 runs (172 atoms): 728 to 854 s each on 16 vCPUs (AMD EPYC)."]}